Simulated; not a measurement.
{"material": "amorphous H₄₀N₃₀B₂₀Si₁₀ at 1.727 g/cm³", "nominal_atomic_percent": {"B": 20.0, "H": 40.0, "N": 30.0, "Si": 10.0}, "how_its_cells_were_made": "Learned potentials (NEPs) cooled 6 melts of about 140 atoms (starting temperature 3100 to 3900 K) at 6.7 to 33 K/ps, at the stated density. Of several coolings of each, the amorphous one of lowest energy was annealed by the learned potential PET-MAD. The amorphous ones were 6 from the NEP fitted to PBEsol. VASP, in r²SCAN+rVV10 without spin, then relaxed each glass's atoms at 0 K. Springs hindered gas molecules from forming while it was hot. The density is an input. So fast a quench leaves far more dangling bonds than a real film has, and the composition may really crystallise or unmix.", "cell": "Number 4 of 5. One cell's values scatter about the glass's.", "atoms_in_the_cell": {"B": 28, "H": 56, "N": 42, "Si": 14}, "structure": {"method": "A learned potential's quench, last relaxed in r²SCAN+rVV10 by our DFT code.", "cubic_cell_side_angstrom": 10.883, "positions_angstrom": {"B": [[6.5, 4.42, 3.08], [8.53, 4.76, 6.97], [8.28, 1.15, 8.51], [6.97, 9.74, 3.31], [6.12, 2.52, 3.15], [7.34, 8.96, 9.23], [4.19, 2.78, 6.92], [3.66, 5.38, 4.17], [7.61, 6.58, 2.06], [4.87, 9.24, 9.54], [1.76, 3.46, 1.04], [9.46, 4.81, 4.63], [0.87, 10.46, 6.68], [0.22, 4.41, 7.39], [0.48, 8.79, 5.1], [1.52, 8.0, 7.17], [1.33, 1.48, 10.22], [6.07, 2.28, 8.39], [6.24, 7.86, 0.32], [4.85, 6.92, 5.79], [1.85, 5.87, 1.68], [8.78, 3.12, 2.95], [2.72, 9.68, 6.06], [7.47, 3.49, 5.09], [0.55, 2.75, 9.37], [0.3, 6.31, 5.76], [0.11, 4.29, 2.67], [7.89, 3.27, 9.74]], "H": [[9.57, 4.86, 8.72], [2.5, 1.62, 6.31], [5.55, 3.61, 2.55], [1.14, 0.72, 6.89], [5.72, 1.52, 1.18], [4.91, 2.49, 10.65], [5.34, 2.32, 4.03], [10.59, 10.23, 6.81], [5.39, 7.52, 4.91], [7.04, 8.72, 3.91], [3.86, 1.53, 0.49], [0.64, 8.22, 10.23], [6.47, 5.95, 9.58], [3.38, 10.67, 6.16], [6.42, 5.2, 1.14], [7.75, 7.8, 5.75], [1.89, 5.08, 6.38], [4.01, 6.04, 3.24], [5.05, 4.52, 0.02], [6.61, 3.04, 5.77], [10.56, 6.41, 0.89], [0.27, 6.34, 3.06], [3.97, 8.6, 3.0], [4.85, 3.69, 6.53], [3.09, 4.35, 3.98], [10.69, 3.44, 10.05], [9.69, 6.15, 10.41], [9.41, 9.13, 9.23], [9.25, 6.74, 5.24], [5.95, 4.89, 4.03], [8.45, 10.12, 5.75], [1.96, 7.67, 3.82], [2.79, 3.06, 10.25], [3.33, 8.71, 5.7], [9.58, 2.03, 9.88], [4.63, 6.75, 7.88], [3.15, 4.85, 0.42], [1.85, 7.15, 7.94], [4.47, 4.89, 8.63], [5.04, 6.77, 1.64], [8.35, 6.76, 2.99], [3.17, 6.25, 9.98], [9.84, 7.91, 4.05], [5.72, 10.68, 6.11], [2.84, 2.94, 5.31], [4.31, 0.24, 3.66], [1.68, 3.0, 7.62], [7.85, 0.28, 0.4], [8.3, 4.14, 10.46], [5.82, 7.86, 7.43], [4.7, 10.24, 1.42], [7.5, 5.08, 7.48], [9.53, 8.4, 7.2], [2.35, 1.12, 3.78], [9.07, 0.32, 8.17], [3.72, 5.24, 6.23]], "N": [[10.74, 0.51, 3.18], [10.09, 6.86, 0.12], [6.93, 5.34, 2.0], [8.5, 4.3, 5.57], [0.91, 3.4, 8.14], [7.43, 3.19, 3.62], [6.14, 8.7, 10.01], [6.58, 3.37, 9.16], [5.14, 7.17, 7.13], [6.21, 1.38, 2.12], [1.4, 9.96, 5.17], [3.55, 8.78, 9.9], [10.24, 8.83, 4.21], [8.11, 10.49, 2.96], [9.01, 2.13, 1.94], [5.02, 7.27, 0.76], [0.89, 5.13, 6.34], [0.49, 0.79, 0.51], [3.05, 2.46, 6.17], [2.37, 7.2, 1.35], [7.5, 7.63, 1.05], [4.68, 1.51, 10.76], [8.63, 8.84, 9.8], [9.75, 4.07, 3.43], [3.93, 5.85, 5.45], [0.72, 5.6, 2.55], [7.17, 9.31, 7.82], [4.85, 10.4, 8.66], [9.71, 4.78, 7.72], [1.83, 9.41, 7.46], [0.78, 7.67, 5.99], [2.39, 0.51, 9.48], [0.91, 9.21, 10.22], [4.61, 2.13, 8.12], [10.0, 9.28, 1.43], [6.94, 1.21, 8.0], [8.66, 2.12, 9.47], [1.77, 9.81, 2.25], [0.67, 3.17, 1.97], [10.01, 6.12, 4.96], [2.17, 2.59, 0.01], [2.42, 4.73, 1.1]], "Si": [[9.76, 9.96, 3.0], [6.12, 10.64, 7.53], [3.47, 7.37, 0.02], [0.62, 9.99, 0.84], [5.62, 4.75, 9.54], [4.02, 0.92, 9.22], [1.44, 10.86, 3.61], [2.21, 9.72, 9.21], [9.05, 8.19, 0.44], [5.33, 10.69, 2.68], [7.87, 0.86, 1.75], [2.54, 8.33, 2.63], [10.73, 1.67, 1.83], [8.29, 8.91, 6.58]]}}, "density": {"method": "It's an input.", "g_per_cm3": 1.73}, "pressure": {"method": "The static pressure at that density, in r²SCAN+rVV10 by our DFT code.", "known_error": "It was within 1.5 GPa of VASP's in 19 films. It depends on the quench, and isn't a prediction of a deposited film's stress.", "gpa": 1.2}, "thermal_conductivity": {"method": "Calculated by the harmonic theory of Allen and Feldman, in r²SCAN+rVV10 without spin, by our plane-wave PAW DFT code. That relaxed the cell's atoms again at its volume, to 0.003 eV/Å, and found its force constants by perturbation theory, at 500 eV and the k-point (¼, ¼, ¼). They were interpolated to 4×4×4 wavevectors, with the long-ranged forces of the Born charges. A mode's diffusivity sums its couplings to the others by the heat flux, and we gave that sum's delta function a Gaussian's standard deviation of 1.9 meV, which is four spacings of the lower half of the modes. The modes have Bose–Einstein statistics, and the structure is frozen at every temperature. Anharmonicity, the long free paths of sound waves, any electrons' heat and a film's interfaces are left out.", "known_error": "It failed its check, and can read far too low. For 17 films of silicon nitride, silicon and carbon at room temperature, it gave a median 0.7 of the measured value, and 0.4 to 1.0 for eight in ten. It told them apart no better than one constant does. Hydrogenated silicon came out at a third of the measured value, and a bulk diamond-like carbon at under a tenth. Three carbon films read 0.8 to 1.5 at room temperature, and 0.4 to 0.9 at 100 K.", "at_300_k_w_per_m_k": 0.633, "along_x_y_and_z_at_300_k_w_per_m_k": [0.542, 0.743, 0.613], "by_temperature_w_per_m_k": {"100 K": 0.297, "150 K": 0.417, "200 K": 0.507, "250 K": 0.577, "300 K": 0.633, "400 K": 0.713, "500 K": 0.766, "600 K": 0.802}}, "dielectric_response": {"method": "Perturbation theory in r²SCAN+rVV10 by our DFT code, on a shifted 2×2×2 mesh, with the ions' part from the harmonic modes at Γ. One soft mode can dominate that part in a cell.", "known_error": "These weren't checked against measurements, and defect levels in a quenched cell's gap can inflate them. In 16 cells the electronic constant was a median 7% above that of a method in VASP, and the static one 11%.", "electronic_dielectric_constant": 3.15, "static_dielectric_constant": 4.87, "mean_born_charges_e": {"B": 1.54, "H": -0.05, "N": -1.85, "Si": 2.67}}, "notes_on_the_results": {"remarks": ["At this density 1 of the 6 melts ended with a large hole, or with no network that runs through the cell in all three directions, and is left out.", "The cells together hold free molecules, which a real film might lose: 1 H6B2N2."]}, "run_times": ["r²SCAN+rVV10 relaxation, perturbation theory with a field and Allen–Feldman sums in our DFT code (140 atoms): 869 s on 16 vCPUs (AMD EPYC)."]}